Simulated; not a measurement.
{"material": "amorphous Hf₈₉Si₆Ta₅ oxide", "nominal_atomic_percent": {"Hf": 29.42, "O": 66.94, "Si": 1.98, "Ta": 1.65}, "how_its_cells_were_made": "The learned potential PET-MAD-S 1.6 cooled 6 melts of about 100 atoms (starting temperature 4300 to 4400 K) at 94 to 290 K/ps, with its pressure corrected to DFT's, to 45% of their starting temperature, and then to 300 K in a few ps. VASP, in r²SCAN+rVV10 without spin, then relaxed each glass's atoms and volume at 0 K. Springs kept the hot anions from pairing. So fast a quench leaves more disorder than a real glass has, and the composition may really crystallise or unmix.", "cells": 6, "density": {"method": "The volume that VASP's r²SCAN+rVV10 gave after the learned potential's quench.", "known_error": "It was 4% from the measured density (root mean square) in 45 oxide glasses and dense films.", "g_per_cm3": 8.99}, "thermal_conductivity": {"method": "Calculated by the harmonic theory of Allen and Feldman, in r²SCAN+rVV10 without spin, by our plane-wave PAW DFT code. That relaxed each cell's atoms again at its volume, to 0.003 eV/Å, and found its force constants by perturbation theory, at 500 eV and Γ. They were interpolated to 4×4×4 wavevectors, with the long-ranged forces of the Born charges. A mode's diffusivity sums its couplings to the others by the heat flux, and we gave that sum's delta function a Gaussian's standard deviation of 1.1 to 1.2 meV, which is four spacings of the lower half of the modes. The modes have Bose–Einstein statistics, and the structure is frozen at every temperature. Anharmonicity, the long free paths of sound waves, any electrons' heat and a film's interfaces are left out.", "known_error": "It usually reads low, and it failed its check on films. For about 55 bulk oxide glasses at room temperature, it gave a median 0.8 of the measured value, and 0.65 to 1.1 for eight in ten. About a quarter of those were measured as diffusivities, which we multiplied by our own heat capacities. For 19 oxide and nitride films the median was 0.8 too, but that range was 0.5 to 1.6, and it predicted the changes between one laboratory's films no better than assuming none. In–Zn and In–Ga–Zn oxides read 0.45 to 0.75, and no oxide of Hf or Zr could be checked. Other temperatures are nearly unchecked, and the cold values can be much lower still, as Si₃N₄'s was at 100 K.", "numerical_tests": "In tests on three to fourteen oxide cells each, other k-points, a higher cutoff or HSE06 moved the value at 300 K by under 2%. Twice the atoms moved Al₂O₃'s by 2%, and SiO₂'s by −1 ± 8%. VASP's force constants, with our own sum, agreed within 3% in two cells.", "cautions": ["Some of these results are doubtful; see the notes after them."], "at_300_k_w_per_m_k": 0.808, "its_standard_error_over_the_cells": 0.01, "by_cell_at_300_k_w_per_m_k": {"1": 0.822, "2": 0.826, "3": 0.814, "4": 0.822, "5": 0.806, "6": 0.757}, "thermal_diffusivity_at_300_k_mm2_per_s": 0.322, "by_temperature_w_per_m_k": {"100 K": 0.399, "150 K": 0.548, "200 K": 0.663, "250 K": 0.747, "300 K": 0.808, "400 K": 0.885, "500 K": 0.928, "600 K": 0.954}, "notes_on_the_results": {"cautions": ["In cells 1 and 4, some interpolated modes away from Γ are imaginary, and are left out.", "In cell 1, halving or doubling the Gaussian changes the value at 100 K by 11%."]}}, "minimum_thermal_conductivity": {"method": "Cahill and Pohl's formula, for comparison, with the speeds of sound from Voigt's averages of VASP's r²SCAN+rVV10 elastic constants. For those a learned potential proposed how the ions follow a strain.", "known_error": "For about 75 oxides and nitrides, the value at 300 K was a median 1.0 times the measured one, and 0.7 to 1.6 for eight in ten. Such cells' Young's moduli average about a fifth under the measured ones, so the speeds are probably a tenth low.", "longitudinal_and_transverse_speeds_km_per_s": [4.65, 2.41], "at_300_k_w_per_m_k": 0.9, "at_high_temperature_w_per_m_k": 0.99}, "thermodynamics": {"method": "Our harmonic sums over the same r²SCAN+rVV10 modes of our DFT code, at constant volume.", "known_error": "They weren't checked against measurements. They leave out anharmonicity, expansion, the glass transition and the configurational entropy.", "heat_capacity_j_per_g_k": {"100 K": 0.118, "150 K": 0.175, "200 K": 0.22, "250 K": 0.254, "300 K": 0.279, "400 K": 0.312, "500 K": 0.331, "600 K": 0.343}, "vibrational_entropy_at_300_k_j_per_k_and_mole_of_atoms": 20.1, "zero_point_energy_mev_per_atom": 69.8}, "vibrations": {"method": "Our sums over the same harmonic r²SCAN+rVV10 modes and Allen–Feldman diffusivities of our DFT code, with the cells pooled. A participation ratio is 1 where all atoms share a mode's energy equally.", "known_error": "They weren't checked against measurements. In four cells of various glasses, VASP's wavenumbers agreed within about 5 cm⁻¹ (root mean square). So small a cell describes the lowest band poorly, and overstates a localised mode's participation ratio.", "columns": ["per cent of the modes", "their mean diffusivity in mm²/s", "per cent of the conductivity at 300 K", "their mean participation ratio at Γ", "per cent of the infrared intensity at Γ, by the Born charges of every cell"], "by_wavenumber_per_cm": {"0 to 100": [10.4, 0.503, 21.5, 0.23, 0.8], "100 to 200": [18.7, 0.352, 26.3, 0.29, 4.3], "200 to 300": [14.5, 0.245, 13.1, 0.34, 15.9], "300 to 400": [13.3, 0.3, 13.1, 0.33, 25.7], "400 to 500": [13.3, 0.29, 11.0, 0.32, 21.1], "500 to 600": [11.9, 0.278, 8.0, 0.29, 14.1], "600 to 700": [7.6, 0.303, 4.5, 0.27, 7.4], "700 to 800": [5.6, 0.231, 2.1, 0.2, 3.6], "800 to 900": [2.8, 0.082, 0.3, 0.07, 3.3], "900 to 1000": [1.1, 0.034, 0.0, 0.04, 1.7], "1000 to 1100": [0.7, 0.048, 0.0, 0.03, 2.1]}}, "dielectric_response": {"method": "Perturbation theory in r²SCAN+rVV10 by our DFT code, on a shifted 2×2×2 mesh, with the ions' part from the harmonic modes at Γ. One soft mode can dominate that part in a cell, so these are medians over every cell.", "known_error": "These weren't themselves checked against measurements. In 356 oxide cells both constants were a median 2% above those of a method in VASP, whose static constant erred by about 25% against measured oxides. That one was 1.6 to 1.8 times too high for five of nine films with much La or Zr, and only 0.4 to 0.6 of the four highest measured constants, those of Nb₂O₅, SrTa₂O₆, LaLuO₃ and a bismuth borate.", "electronic_dielectric_constant": 4.26, "static_dielectric_constant": 18.8, "mean_born_charges_e": {"Hf": 5.02, "O": -2.45, "Si": 3.7, "Ta": 5.6}}, "notes_on_the_results": {"remarks": ["1 of the 6 melts showed Bragg peaks at first, and ended amorphous only when cooled again, faster."]}, "run_times": ["r²SCAN+rVV10 relaxation, perturbation theory with a field and Allen–Feldman sums in our DFT code, 6 runs (99 to 100 atoms): 733 to 992 s each on 16 vCPUs (AMD EPYC)."]}